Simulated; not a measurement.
{"formula": "Pr2MoB2O9", "space_group": "P-1", "property": "relaxed structure and formation energy", "method": {"name": "r²SCAN", "program": "our DFT code", "known_error": "On compounds of trivalent lanthanides with 4f in the core in our tests, it missed measured volumes by 1.5% and five formation enthalpies by 0.1 eV per atom on average. Its competing phases and elements may have used any of our builds. Put on one zero, their energies agreed within 0.13 meV per atom in nine of ten, but about one magnetic run in fifty ended in another state."}, "notes": ["A learned potential took the relaxation's first steps, and DFT finished it. No distortion of lower symmetry was looked for, except any that an order of spins or orbitals brings, so the crystal may be unstable against one.", "The hull is built from a list of measured and predicted phases of these elements, in the same method. Most of those were relaxed by a learned potential and then loosely by DFT, which in a few left the potential's cell as it was.", "A label such as Pr1 counts that element's sites, in the structure's order.", "Our list of phases has no other structure of this formula, so none was compared.", "Pr is calculated as trivalent, with its 4f electrons held in the core, so their moment and levels are left out. Its PAW file is pslibrary's, regenerated with an added f projector that was set by agreement with VASP.", "Holding 4f in the core leaves false steps in formation energy from one lanthanide to the next. In our tests against measurement, and relative to La₂O₃, the sesquioxides in plain r²SCAN are bound too weakly by 0.4 eV for each Pr, 0.25 for Nd and 0.1 for Sm, and too strongly by up to 0.1 for Tb to Er and 0.2 for Tm. Gd's and Lu's, with 4f in the valence, are 0.15 and 0.2 too weak on that scale. The steps are smaller in alloys. The energy above the hull mostly cancels these steps. A frozen 4f shell overstates the lanthanides' contraction. In our r²SCAN tests against measured cells, insulators' volumes were typically 2% too large with Pr or Nd and 1 to 2% too small with Dy to Tm, against 0.5% too large with Y, La or Lu. Pr's filled 4f level can really lie above the anions' bands, and narrow the gap greatly. Pr₂O₃'s measured optical gap is 3.9 eV (quoted by Boust et al., arXiv:2110.00400), while in our test HSE06 gave 5.3 with Pr's 4f shell frozen.", "The gap in r²SCAN is usually too narrow, unless a real 4f level lies inside it."], "structure": {"cell": {"a": 5.311, "b": 7.036, "c": 10.633, "alpha": 74.89, "beta": 76.24, "gamma": 73.38}, "sites": [["Pr", "2i", 0.1304, 0.4204, 0.3145], ["Pr", "2i", 0.3449, 0.2948, 0.9519], ["Mo", "2i", 0.4666, 0.7905, 0.4193], ["B", "2i", 0.0425, 0.9114, 0.1369], ["B", "2i", 0.2386, 0.7483, 0.8443], ["O", "2i", 0.0248, 0.7182, 0.1448], ["O", "2i", 0.0471, 0.6444, 0.8599], ["O", "2i", 0.1904, 0.9569, 0.8151], ["O", "2i", 0.1925, 0.3165, 0.5567], ["O", "2i", 0.2663, 0.9754, 0.0765], ["O", "2i", 0.2677, 0.7093, 0.5697], ["O", "2i", 0.3595, 0.0552, 0.378], ["O", "2i", 0.4211, 0.6729, 0.2993], ["O", "2i", 0.4897, 0.6366, 0.8656]], "relaxed_in": "r²SCAN", "before_relaxation": {"source": "a measured one from the Crystallography Open Database", "space_group": "P-1", "cell": {"a": 5.281, "b": 7.028, "c": 10.582, "alpha": 74.56, "beta": 76.31, "gamma": 73.06}, "sites": [["Pr", "2i", 0.1298, 0.4231, 0.3146], ["Pr", "2i", 0.3459, 0.2943, 0.9533], ["Mo", "2i", 0.4649, 0.7922, 0.4196], ["B", "2i", 0.0427, 0.9118, 0.1373], ["B", "2i", 0.2366, 0.748, 0.843], ["O", "2i", 0.0225, 0.7184, 0.1465], ["O", "2i", 0.0437, 0.6425, 0.8608], ["O", "2i", 0.187, 0.9565, 0.8114], ["O", "2i", 0.1921, 0.3171, 0.5554], ["O", "2i", 0.265, 0.9758, 0.0732], ["O", "2i", 0.2665, 0.7097, 0.5706], ["O", "2i", 0.3551, 0.0573, 0.3778], ["O", "2i", 0.4195, 0.6752, 0.2991], ["O", "2i", 0.4906, 0.6336, 0.8645]]}}, "values": {"formation_energy_eV_per_atom": -2.967, "energy_above_hull_meV_per_atom": 0, "band_gap_eV": 3.59, "gap_is_direct": false, "least_direct_gap_eV": 3.65, "density_g_per_cm3": 4.99, "volume_Å3_per_atom": 12.92, "magnetic_order_without_4f_moments": "none", "dimensions_of_bonding": 3, "is_polar": false, "nearest_neighbours_Å": {"B–O": 1.35, "Mo–O": 1.75, "Pr–O": 2.39}, "neighbours": {"Pr1 and Pr2": "8 O at 2.39 to 2.65 Å [more O from 3.24 Å]", "Mo": "4 O (2 at 1.75, 1 at 1.78 and 1 at 1.80 Å) [MoO₄ tetrahedron, angles 106 to 118°]", "B1 and B2": "3 O at 1.35 to 1.39 Å", "O1 and O5": "1 B at 1.35 to 1.37 Å and 2 Pr at 2.39 to 2.46 Å", "O2 and O9": "1 B at 1.37 to 1.38 Å and 3 Pr at 2.45 to 2.61 Å", "O3": "2 B at 1.38 and 1.39 Å (125° apart)", "O4 and O8": "1 Mo at 1.78 to 1.80 Å and 2 Pr at 2.56 to 2.65 Å", "O6 and O7": "1 Mo at 1.75 Å and 1 Pr at 2.47 to 2.50 Å"}, "shortest_distances_of_other_pairs_Å": {"Pr–Mo": 3.7, "Mo–Mo": 3.91, "Pr–Pr": 3.96}, "lowest_mixture_of_other_formulas": [{"formula": "Pr2Mo3O12", "space_group": "C2/c", "share_of_atoms": 0.405, "formation_energy_eV_per_atom": -2.698, "structure_is_from": "the Materials Project"}, {"formula": "Pr2B4O9", "space_group": "P-1", "share_of_atoms": 0.357, "formation_energy_eV_per_atom": -3.062, "structure_is_by_analogy": true}, {"formula": "PrBO3", "space_group": "Pnma", "share_of_atoms": 0.238, "formation_energy_eV_per_atom": -3.277, "structure_is_from": "the Materials Project"}], "energy_above_that_mixture_meV_per_atom": -1}, "measured": ["Measured at 291 K: a = 5.281 Å, b = 7.028 Å, c = 10.582 Å, α = 74.56°, β = 76.31° and γ = 73.06° (Held and Becker, Acta Crystallographica E, 2008; COD 2218559). The relaxed volume is 1.4% larger. In the measured cell, the relaxed fractional coordinates put every atom within 0.05 Å of its measured place.", "Measured: volume 12.74 Å³/atom (291 K, diffraction)."], "notes_on_the_results": {"notes": ["Through its 8 O, Pr1 shares edges with 4 Pr, and corners with 5 Mo and 3 B. Through its 8 O, Pr2 shares edges with 6 Pr and 1 B, and corners with 1 Mo and 5 B. Through its 4 O, Mo shares corners with 6 Pr. Through its 3 O, B1 shares corners with 4 Pr and 1 B (B–O–B 125°). Through its 3 O, B2 shares an edge with 1 Pr, and corners with 4 Pr and 1 B (B–O–B 125°).", "The formation energy is relative to double hcp Pr, bcc Mo, α-rhombohedral B and O₂ molecules.", "The relaxed crystal is itself among the listed phases, one from the Materials Project, and the Materials Project or the COD lists a sample in its space group.", "No moments survive from a start with parallel spins.", "The band gap is indirect, from Γ to a point near k = (0.25, −0.25, 0.25). The least direct gap lies at a point near k = (0.2, 0.07, 0.13). Here k is in the reciprocal axes of the conventional cell."]}, "run_times": {"relaxation_and_ground_state": ["The learned potential PET-OMat, first guess at the structure, which DFT may not use (28 atoms): 10 s on 4 vCPUs (Intel Xeon).", "Our DFT code, r²SCAN single point (28 atoms, 24 k-points, spin-polarised): 53 s on 4 vCPUs (Intel Xeon Platinum 8259CL).", "Our DFT code, r²SCAN single point (28 atoms, 120 k-points): 12 s on 16 vCPUs (AMD EPYC).", "Our DFT code, r²SCAN relaxation (28 atoms, 24 k-points, 8 steps): 44 s on 4 vCPUs (Intel Xeon Platinum 8488C).", "Our DFT code, r²SCAN single point with band energies, 3 runs (28 atoms, 24 k-points): from 10 s (bands at 30 k-points) to 18 s (bands at 111 k-points) on 16 vCPUs (AMD EPYC), summing to 43 s.", "Together these used 22 vCPU-minutes."]}}